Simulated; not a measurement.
{"formula": "MgCoB4", "space_group": "Pbam", "property": "optical response and colour of a metal", "method": {"name": "r²SCAN", "program": "dft", "known_error": "In our tests on 21 metals, its reflectance near 633 nm missed the measured one by 4 percentage points in the median, but by 19 to 28 in copper, TiN and AuAl₂, and in an earlier test by 38 in VN."}, "notes": ["The spectrum is that of independent particles, without local fields or spin–orbit coupling. The free electrons' damping isn't calculated, but taken as 0.1 eV. The transitions between bands are smeared by 0.1 eV, and their lifetimes, which would smooth peaks and dips, are left out.", "A reflectance is a flat surface's at normal incidence, and the colour is that of its mirror reflection in daylight. They and ε are means over polarisations. The film is free-standing and has that mean ε, and the sunlight is AM1.5G. The sphere is far smaller than the wavelength, and a value for a range is a mean over photon energy. The dip is the lowest clear local minimum from 390 to 750 nm, and its place is only rough.", "The lowest plasmon is taken as the first energy at which ε₁ rises through zero with an ε₂ under 2, or under 5 if that zero is sharp. The strongest peak of energy loss can lie far higher. Over 8 eV ε₁ often grazes zero, so the plasmon can be many eV wide, and another zero could have counted. Its energy hasn't been tested against measurement."], "structure": {"cell": {"a": 5.784, "b": 11.13, "c": 3.13}, "sites": [["Mg", "4g", 0.128, 0.1505, 0], ["Co", "4g", 0.1388, 0.4101, 0], ["B", "4h", 0.0203, 0.6938, 0.5], ["B", "4h", 0.1133, 0.5486, 0.5], ["B", "4h", 0.136, 0.9703, 0.5], ["B", "4h", 0.2089, 0.8153, 0.5]], "relaxed_in": "r²SCAN", "starting_structure": "a calculated one from the Open Quantum Materials Database"}, "values": {"unscreened_plasma_energy_of_free_electrons_eV": 2.13, "least_unscreened_plasma_energy_over_polarisations_eV": 1.63, "polarisation_of_plasmon_and_onset": "along b", "lowest_plasmon_eV": 22.73, "interband_onset_eV": null, "reflectance_percent": {"450 nm": 41, "550 nm": 42, "633 nm": 44, "650 nm": 44}, "permittivity_at_633_nm": {"ε1": 12, "ε2": 15}, "dip_in_reflectance": {"wavelength_nm": 420, "reflectance_percent": 39}, "interband_ε2": {"0.5 eV": 12, "0.75 eV": 14, "1 eV": 13, "1.25 eV": 14, "1.5 eV": 12, "2 eV": 15, "3 eV": 13, "5 eV": 8.6}, "colour_CIELAB": {"L*": 71, "a*": 1, "b*": 2, "C*": 2}, "sunlight_absorbed_by_an_opaque_piece_percent": 57, "daylight_through_a_10_nm_film_percent": 29, "width_of_hyperbolic_range_eV": 0.0, "absorption_of_a_small_sphere_in_water_um2_per_um3": {"400 to 700 nm": 12, "700 to 1350 nm": 4.3}, "mean_interband_ε2_from_800_to_2500_nm": 13}, "ground_state": {"method": "r²SCAN", "program": "dft", "energy_above_hull_meV_per_atom": 0, "magnetic_order": "none"}, "notes_on_the_results": {"notes": ["The free electrons' plasma energy is 2.13 eV (2.2 along a, 2.4 along b and 1.6 along c). The plasmon is given for light polarised along b, where the crystal conducts best. That polarisation's ε₁ first rises through zero at 0.63 eV, but with an ε₂ of 18 that is too damped to count as a plasmon. The lowest zero that is sharp, or has little loss, is the plasmon at 22.73 eV.", "Up to 8 eV, the mean ε₂ of the transitions between bands has a local peak of 15 at 2.0 eV. For light polarised along b, the ε₂ of the transitions between bands is already over 1 at 0.3 eV, the lowest energy that is looked at, so no onset is given. A clear window, in which it stays under 1 just above the plasmon, is looked for only where the plasmon lies under 5 eV.", "At 633 nm, depending on the polarisation, it reflects 42% along a, 44% along b and 47% along c, a contrast of 5 points.", "The absorption of a small sphere of it in water has no strong, clear peak between 0.5 and 5 eV, but rises to 51 μm² per μm³ by 5 eV. The sphere's plasmon needs ε₁ near −3.5 and a small ε₂.", "From 3.52 eV to 7.30 eV, ε₁ is negative for one polarisation and positive for another, and that is the widest of several such stretches. But to count as hyperbolic it has to be larger in size than ε₂ in both, and no such range is 0.05 eV wide. Within that stretch it comes nearest at 6.40 eV, where ε is 2.2 + 6.2i along a, 2.4 + 5.6i along b and −2.1 + 4.1i along c."]}, "run_times": {"this_property": ["r²SCAN single point with independent-particle optics (24 atoms, 300 k-points, 150-point k-mesh for the optics, 172 bands, k·p interpolation between the k-points): 45 s on 16 vCPUs (AMD EPYC)."]}}